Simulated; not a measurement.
{"formula": "RbUPuO6", "space_group": "C2/m", "property": "Bader charges", "method": {"name": "r²SCAN+U (U = 1 eV on uranium and 1 eV on Pu), with Bader's analysis of the density", "program": "our DFT code", "known_error": "In our tests on over 100 crystals, our DFT code's and VASP's mean charges of an element differed by 0.01 e in the median, and by about 0.3 e at most, in perchlorates, where our DFT code's match a calculation with all the electrons."}, "notes": ["A Bader charge is not an oxidation state: in a salt it's usually smaller, and in an alloy it also counts how the atoms share the space.", "Our own script averages the atoms' charges, and gives any maximum of the density on a bond between two like atoms of a non-metal or metalloid to those atoms.", "The values leave out spin–orbit coupling.", "The remaining notes are on the crystal's structure and ground state.", "An order of f orbitals can distort a crystal far more here than it really does.", "In our tests on UO₂, CeO₂ and CeF₃, the gap in r²SCAN+U was about 1 to 3 eV too narrow (against the measured gaps in Chen and Kaltsoyannis, J. Phys. Chem. C 126, 11426, 2022; Lukens et al., Chemical Science, 2023; and Itoh et al., Journal of Luminescence, 2009).", "r²SCAN+U can choose the wrong magnetic order, or give one to a crystal that really has none."], "caution": "The crystal's structure or ground state is in some doubt; see the notes after the results.", "values": {"mean_charges_e": {"Rb": 0.93, "U": 3.05, "Pu": 2.67, "O": -1.11}, "mean_basin_volumes_Å3": {"Rb": 32.6, "U": 14.3, "Pu": 14.9, "O": 17.6}}, "structure": {"cell": {"a": 13.707, "b": 7.774, "c": 7.977, "beta": 125.4}, "sites": [["Rb", "4i", 0.4027, 0, 0.6696], ["U", "2a", 0, 0, 0], ["U", "2c", 0, 0, 0.5], ["Pu", "4e", 0.25, 0.25, 0], ["O", "4i", 0.0626, 0, 0.3004], ["O", "4i", 0.3196, 0, 0.0695], ["O", "8j", 0.1202, 0.1855, 0.6747], ["O", "8j", 0.1231, 0.1943, 0.0615]], "relaxed_in": "r²SCAN+U (U = 1 eV on uranium and 1 eV on Pu)", "starting_structure": "a calculated one from the Alexandria database"}, "ground_state": {"method": "r²SCAN+U", "program": "our DFT code", "energy_above_hull_meV_per_atom": 107, "magnetic_order": "ferromagnetic"}, "notes_on_the_results": {"notes": ["The basins leave out 3% of the cell, where the density is under 0.001 electrons per bohr³.", "The remaining notes are on the crystal's structure and ground state.", "The crystal's relaxation began in space group Imma with 18 atoms in the primitive cell, and didn't keep that symmetry.", "The ground state's moments on plutonium are the spins alone, without the orbital moments that spin–orbit coupling brings. The real moments on plutonium, and their order, may be quite different, or they may vanish."]}, "run_times": {"this_property": ["Our DFT code, r²SCAN+U single point with Bader charges (18 atoms, 120 k-points, spin-polarised): 1.8 min on 16 vCPUs (Intel Xeon)."]}}